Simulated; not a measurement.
{"formula": "Al2AsP", "space_group": "I-42d", "property": "infrared spectrum", "method": {"name": "r²SCAN, from the harmonic vibrations at Γ and the Born charges", "program": "dft", "known_error": "In our tests of r²SCAN on 200 measured infrared and Raman lines of 41 crystals, half of the frequencies were within 1.6% and nine in ten within 7%, soft ones worst, but no intensity was compared with a measurement."}, "notes": ["By symmetry, the optical modes are A1 + 3B1, seen in Raman spectra alone; 3B2 + 6E, seen in both Raman and infrared spectra; and 2A2, seen in neither.", "The lines are at their harmonic, transverse frequencies. Stability away from Γ wasn't calculated. Only some are described one by one, mostly the strongest. Intensities are areas, averaged over directions and for a mole of the formula as it's written. A relative one has the largest as 100. Brackets give the direction of the field that is absorbed. Only the main shares of the kinetic energy are given. A line with no motion named may still stretch bonds.", "The remaining notes are on the crystal's structure and ground state.", "The gap in r²SCAN is typically 20 to 30% too narrow, by our tests."], "values": {"infrared_active_lines": 9, "strongest_line_cm-1": 426, "its_intensity_km_per_mol": 746, "total_intensity_km_per_mol": 1753, "highest_polar_longitudinal_frequency_cm-1": 468, "lines": [{"frequency_cm-1": 121, "symmetry": "E (⊥ c)", "relative_intensity": 0, "raman_active": true, "kinetic_energy": "As 62%, Al 31%"}, {"frequency_cm-1": 340, "symmetry": "E (⊥ c)", "relative_intensity": 14, "raman_active": true, "kinetic_energy": "Al 69%, As 29%", "motion": "stretches Al–As"}, {"frequency_cm-1": 351, "symmetry": "B2 (∥ c)", "relative_intensity": 18, "raman_active": true, "kinetic_energy": "Al 78%, As 21%", "motion": "stretches Al–As"}, {"frequency_cm-1": 393, "symmetry": "E (⊥ c)", "relative_intensity": 41, "raman_active": true, "kinetic_energy": "Al 48%, P 47%", "motion": "stretches Al–P"}, {"frequency_cm-1": 426, "symmetry": "E (⊥ c)", "relative_intensity": 100, "raman_active": true, "kinetic_energy": "P 52%, Al 48%", "motion": "stretches Al–P"}, {"frequency_cm-1": 426, "symmetry": "B2 (∥ c)", "relative_intensity": 60, "raman_active": true, "kinetic_energy": "Al 52%, P 48%", "motion": "stretches Al–P"}], "all_absorbing_lines_cm-1": [121, 167, 174, 256, 340, 351, 393, 426, 426], "their_relative_intensities": [0, 0, 0, 2, 14, 18, 41, 100, 60]}, "structure": {"cell": {"a": 5.577, "c": 11.147}, "sites": [["Al", "8d", 0.2611, 0.25, 0.125], ["As", "4a", 0, 0, 0], ["P", "4b", 0, 0, 0.5]], "relaxed_in": "r²SCAN", "starting_structure": "a calculated one from the Alexandria database"}, "ground_state": {"method": "r²SCAN", "program": "dft", "energy_above_hull_meV_per_atom": 3, "magnetic_order": "none"}, "notes_on_the_results": {"notes": ["The Born charges, as means over directions and each element's atoms, are 2.21 for Al, −2.06 for As and −2.36 for P."]}, "run_times": {"this_property": ["r²SCAN DFPT Γ-point phonons, permittivity and Born charges with their ground state (8 atoms, 5×5×5 k-mesh, 6×6×6 k-mesh for the field's response in a reduced basis): 64 s on 16 vCPUs (AMD EPYC)."]}}